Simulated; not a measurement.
{"formula": "DyNiBi", "space_group": "F-43m", "property": "surface energy and band edges", "of": {"face": "(1 1 1)", "terminations": ["Bi, with Ni at 0.93 Å beneath it as cut", "Dy, with Ni at 0.93 Å beneath it as cut"]}, "method": {"name": "r²SCAN on a slab, with HSE06 for the band edges that are marked so", "program": "our DFT code", "known_error": "In our tests on ten faces, ionisation energies were on average 0.4 eV off in HSE06 and 0.8 in r²SCAN, and up to 1.1 and 1.7 too low (MgO), and seven faces' affinities 0.3 and 0.4 eV off on average, and up to 0.9 and 1.2; the surface energy is untested."}, "notes": ["The slab has no spin, so any moment that Ni would take up at the face is left out.", "The band edges given are the crystal's own.", "The surface stress is rough: in our test on one face of a metal, it went from 0.8 to 1.9 N/m with the mesh and the thickness.", "The cut breaks 16.8 Dy–Bi (3.21 Å), 5.6 Dy–Ni (2.78 Å) and 5.6 Ni–Bi (2.78 Å) bonds per nm², for the two new faces together.", "The slab's two sides differ, so its energy and stress are their means, and any pair of numbers is in the order of the terminations.", "The band edges leave out the 4f levels of Dy, which may really lie in the gap and set the ionisation energy or the affinity.", "The slab is bare and stoichiometric. A learned potential (PET-OMat) chose its cut and starting positions, from which r²SCAN relaxed it, with its middle held. A reconstruction may have been missed.", "The remaining notes are on the crystal's structure and ground state.", "Dy is calculated as trivalent, with its 4f electrons held in the core, so their moment and levels are left out. Its PAW file is pslibrary's, regenerated with an added f projector that was set by agreement with VASP.", "Without spin–orbit coupling, the gap in r²SCAN of a compound of Pb, Bi or Po can be far wider than the real one, as it is in PbTe and Bi₂Te₃.", "The ground state's values with spin–orbit coupling are our DFT code's without it, plus the changes that VASP finds in r²SCAN, since our DFT code can't add it with our PAW files that hold 4f electrons in the core."], "caution": "Some of these results are doubtful; see the notes after them.", "values": {"mean_surface_energy_J_per_m2": 1.5, "ionisation_energy_eV": [4.73, 3.04], "electron_affinity_eV": [4.42, 2.73], "ionisation_energy_hse06_eV": [4.74, 3.14], "electron_affinity_hse06_eV": [4.44, 2.83], "work_function_eV": [4.8, 3.11], "mean_tensile_surface_stress_averaged_over_directions_N_per_m": 1.4, "outer_atoms_move_out_from_slab_middle_A": [{"Bi": -0.08}, {"Dy": 0.03}]}, "structure": {"cell": {"a": 6.428}, "sites": [["Dy", "4a", 0, 0, 0], ["Ni", "4c", 0.25, 0.25, 0.25], ["Bi", "4b", 0.5, 0.5, 0.5]], "relaxed_in": "r²SCAN", "starting_structure": "a calculated one from the Materials Project", "slab": {"atoms": 18, "thickness_A": 22.3, "surface_cell": {"a": 4.54, "b": 4.55, "gamma": 120.0}}}, "ground_state": {"method": "r²SCAN", "program": "our DFT code", "energy_above_hull_meV_per_atom": 0, "magnetic_order_without_4f_moments": "none"}, "notes_on_the_results": {"notes": ["The slab has no gap, because its faces have states of their own or charge passes between them. Moments or a larger reconstruction could open a gap and lower the energy.", "HSE06 was run on a mesh that is coarse for a slab with no gap, so its band edges are less sure.", "The values leave out spin–orbit coupling, which takes the crystal's gap from 0.32 to 0.26 eV, and can move both band edges.", "The remaining notes are on the crystal's structure and ground state.", "The ground state's band edges weren't searched for again with spin–orbit coupling, so its gap with that may be too wide."]}, "run_times": {"this_property": ["The learned potential PET-OMat, first guess at the structure, which DFT may not use (3 atoms): 9 s on 4 vCPUs (AMD EPYC).", "The learned potential PET-OMat, screening and relaxations of candidate slabs, 3 runs (at most 128 atoms): from 16 s (1 face) to 85 s (8 faces) on 16 vCPUs, summing to 2.0 min.", "Our DFT code, r²SCAN relaxation in a fixed cell, 11 runs (cell with vacuum): from 14 s (15 atoms, 25 k-points, 5 steps) to 54 s (30 atoms, 36 k-points, 2 steps) on 16 vCPUs (AMD EPYC), summing to 5.6 min.", "Our DFT code, r²SCAN relaxation in a fixed cell (12 atoms, 25 k-points, cell with vacuum, 4 steps): 26 s on 4 vCPUs (AMD EPYC).", "Our DFT code, r²SCAN single point, 9 runs (cell with vacuum): from 26 s (18 atoms, 144 k-points) to 88 s (42 atoms, 81 k-points) on 16 vCPUs (AMD EPYC), summing to 7.5 min.", "Our DFT code, r²SCAN single point, 13 runs: from 15 s (3 atoms, 539 k-points) to 96 s (3 atoms, 3,132 k-points) on 4 vCPUs (AMD EPYC), summing to 10 min.", "Our DFT code, r²SCAN single point with band energies, 3 runs (cell with vacuum): from 59 s (21 atoms, 144 k-points, bands at 28 k-points) to 2.0 min (42 atoms, 81 k-points, bands at 16 k-points) on 16 vCPUs (AMD EPYC), summing to 4.4 min.", "Our DFT code, r²SCAN single point with band energies, 2 runs (3 atoms, bands at 1 k-point): 6 s (6×6×6 k-mesh) and 6 s (7×7×7 k-mesh) on 4 vCPUs (AMD EPYC).", "Our DFT code, HSE06 single point, 5 runs: from 10 s (3 atoms, 6×6×6 k-mesh) to 64 min (30 atoms, 16 k-points, cell with vacuum) on 16 vCPUs (AMD EPYC), summing to 88 min.", "Together these used 29 vCPU-hours.", "These runs were for 4 cuts of its faces together."]}}